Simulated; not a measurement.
{"formula": "Cs2HgSn3Se8", "space_group": "P2_12_12_1", "property": "Mössbauer parameters", "of": {"nucleus": "119Sn"}, "method": {"name": "r²SCAN+rVV10", "program": "dft", "known_error": "In our tests its isomer shifts missed 27 measured ones by 0.12 mm/s on average, and its splittings were typically a quarter off, and too large for tin(II)."}, "notes": ["The parameters are for atoms at rest. Velocities are for the γ ray of 23.87 keV. The splitting has the sign of eQVzz, for the excited level's tabulated quadrupole moment Q of −132 mb (Stone, IAEA, INDC(NDS)-0833, 2021). A site's number counts its element's sites in the structure's order.", "The isomer shift is against CaSnO₃ or SnO₂, from the density at the nucleus by a straight line that is fitted to the measured shifts of 27 sites. How well it ranks similar crystals hasn't been tested.", "Spin–orbit coupling is left out, which can move the gradients at and beside Hg and Sn. In our tests it moved some heavy elements' by next to nothing, and Bi's in Bi₂Se₃ by over half.", "Where the asymmetry is near 1, the signs and Vzz's axis say little.", "The remaining notes are on the crystal's structure and ground state.", "The gap in r²SCAN+rVV10 is typically 20 to 30% too narrow, by our tests."], "structure": {"cell": {"a": 7.962, "b": 12.639, "c": 18.569}, "sites": [["Cs", "4a", 0.2394, 0.1851, 0.1577], ["Cs", "4a", 0.2493, 0.119, 0.5487], ["Hg", "4a", 0.016, 0.9972, 0.3464], ["Sn", "4a", 0.0091, 0.4787, 0.6537], ["Sn", "4a", 0.2329, 0.4245, 0.9843], ["Sn", "4a", 0.2396, 0.4425, 0.3237], ["Se", "4a", 0.0068, 0.117, 0.9494], ["Se", "4a", 0.0144, 0.1077, 0.7379], ["Se", "4a", 0.0263, 0.8744, 0.2286], ["Se", "4a", 0.0357, 0.8666, 0.4594], ["Se", "4a", 0.2359, 0.6347, 0.1593], ["Se", "4a", 0.2347, 0.6236, 0.955], ["Se", "4a", 0.2393, 0.8584, 0.8509], ["Se", "4a", 0.2428, 0.6419, 0.354]], "relaxed_in": "r²SCAN+rVV10", "starting_structure": "a measured one from the Crystallography Open Database"}, "values": {"sites": {"Sn1": {"isomer_shift_mm_per_s": 1.58, "quadrupole_splitting_mm_per_s": -0.76, "Vzz_1e21_V_per_m2": 7.98, "asymmetry": 0.97, "Vzz_axis": "along c"}, "Sn2": {"isomer_shift_mm_per_s": 1.61, "quadrupole_splitting_mm_per_s": 0.65, "Vzz_1e21_V_per_m2": -7.56, "asymmetry": 0.51, "Vzz_axis": "towards a neighbouring Se"}, "Sn3": {"isomer_shift_mm_per_s": 1.6, "quadrupole_splitting_mm_per_s": 0.89, "Vzz_1e21_V_per_m2": -9.72, "asymmetry": 0.79, "Vzz_axis": "towards a neighbouring Se"}}, "mean_isomer_shift_mm_per_s": 1.6}, "ground_state": {"method": "r²SCAN+rVV10", "program": "dft", "energy_above_hull_meV_per_atom": 0, "magnetic_order": "none"}, "notes_on_the_results": {"notes": ["By Löwdin's projections, Sn1's valence shell holds 1.25 s and 2.09 p electrons, of which the p orbital along the axis of Vzz holds 0.69 electrons, and the two across it 0.70 each on average; Sn2's valence shell holds 1.26 s and 2.07 p electrons, of which the p orbital along the axis of Vzz holds 0.71 electrons, and the two across it 0.68 each on average; Sn3's valence shell holds 1.26 s and 2.06 p electrons, of which the p orbital along the axis of Vzz holds 0.72 electrons, and the two across it 0.67 each on average. These counts move charge from anions to cations, so they compare only between sites with like neighbours, and to about 0.03 electron. In our tests an imbalance of under 0.2 electron followed the gradient poorly. In a few test crystals an s electron was worth about +3.6 mm/s of shift, and a p electron −0.4."]}, "run_times": {"this_property": ["r²SCAN+rVV10 single point with electric field gradients (56 atoms, 24 k-points): 3.5 min on 16 vCPUs (Intel Xeon).", "r²SCAN+rVV10 single point (56 atoms, 24 k-points): 5.4 min on 16 vCPUs (Intel Xeon).", "Together these used 2.4 vCPU-hours."]}}